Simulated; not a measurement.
{"material": "Pd₅In₃ on β-Ga₂O₃(100)", "family": "contacts to zinc oxide and gallium oxide", "design": {"semiconductor": "beta-Ga2O3", "face": "(100)", "contact": "Pd5In3"}, "name": "Pd₅In₃ on β-Ga₂O₃(100)", "semiconductor": "beta-Ga2O3", "semiconductor_face": "(100)", "contact": "Pd5In3", "contact_structure": "relaxed from COD 1539292", "contact_space_group": "Pbam", "spin": "none, so any magnetic order is left out", "terminating_element": null, "segregated_element": null, "method": "Periodic cells of alternating semiconductor and contact, each with two interfaces and its own orientation of the contact, which takes the strain. The learned potential PET-MAD chose each cell's endings and arrangement. The DFT code then relaxed all but the semiconductor's middle in r²SCAN (PAW, 480 eV). A barrier joins r²SCAN's Fermi level to the bulk's HSE06 band edges through the electrostatic potential in that middle. It and the interface energy are means of the cell's two interfaces. The interface energy is against the bulk semiconductor and the strained contact, whose strain energy is the learned potential's, at the chemical potentials given, which are in the middle of any range that is left free, and against the pure element for any added atoms. That with no reservoir has each cell at the potentials that favour it least, of those that the two crystals allow. A relaxation has settled once its forces are under 0.12 eV/Å and the next step promises under 0.03 eV, or once they are under 0.35 eV/Å and two steps have gained under 0.03 eV.", "check_against_measurements": {"summary": "This method failed its comparison with measurements on such contacts. Against published electron barriers of 28 contacts on ZnO and β-Ga₂O₃, it was 0.57 eV off (root mean square), and 0.28 eV too low on average. The difference between two contacts was 0.75 eV off, which is worse than the 0.25 eV of predicting none, as it makes barriers vary with the metal far more than measured ones do. Compounds and interface energies are unchecked. That comparison came before the search was made to favour stoichiometric faces, and a rerun of most of its cases was still worse than predicting none. The calculated gaps of ZnO and β-Ga₂O₃ are only 2.50 and 4.19 eV, against a measured 3.35 (as quoted in Allen's thesis, University of Canterbury, 2008) and 4.88 (as quoted by Mock et al., Physical Review B 96, 245205, 2017), so hole barriers are probably too low. So these values are this method's, and aren't known to be a real contact's.", "properties": {}}, "notes": ["with one cell, the barrier is that of the arrangement found, and another search could give a different one", "every interface is clean and at 0 K; the search lets the outer 3 to 4 Å of each crystal mix, which for a reactive metal can take up most or all of the contact, as that may be only 11 Å thick", "the search is short and can miss the lowest arrangement, and the barriers have no image lowering or band bending", "the k-mesh is shifted to leave out the zone's centre, so states at a band's very edge aren't sampled; a negative barrier means that the Fermi level lies in the band, and its size is rough", "in choosing the cells, any more or less O than a stoichiometric face has was priced at whichever end of the semiconductor's range of chemical potentials favours it least"], "caution": "Some of these results are doubtful; see the notes after them.", "electron_barrier_eV": 0.47, "hole_barrier_eV": 3.72, "hse06_band_gap_eV": 4.19, "interface_energy_J_per_m2": 1.54, "interface_energy_with_no_reservoir_J_per_m2": 1.65, "values_are": "means over the cells", "cells_without_a_result": 0, "barrier_standard_error_eV": 0.27, "barrier_standard_error_is": "from the 0.27 eV by which such a contact's cells usually scatter", "chemical_potentials_against_the_elements_eV": {"Ga": -2.61, "O": -1.74, "Pd": -0.47, "In": -0.78}, "cells": [{"contact_face": "(010)", "contact_strains_percent": [2.6, -4.6], "area_angstrom2": 70.6, "formula": "Ga64In33O96Pd57", "electron_barrier_eV": 0.47, "hole_barrier_eV": 3.72, "interface_energy_J_per_m2": 1.54, "k_mesh": [6, 2, 1], "largest_force_eV_per_angstrom": 0.107, "relaxation_settled": true, "thickest_mixed_layer_angstrom": 0.0, "contact_atoms": 90, "contact_atoms_over_3.6_angstrom_from_the_semiconductors": 78, "structure_from_the_learned_potential": {"lattice_angstrom": [[0.0, 5.808, 0.0], [-12.153, 0.0, 0.0], [2.91, -1.628, 46.386]], "species": ["Pd", "Pd", "Pd", "In", "In", "In", "Pd", "Pd", "Pd", "Pd", "Pd", "Pd", "In", "In", "In", "Pd", "Pd", "Pd", "O", "O", "O", "O", "O", "O", "O", "O", "Ga", "Ga", "Ga", "Ga", "Ga", "Ga", "Ga", "Ga", "O", "O", "O", "O", "O", "O", "O", "O", "Ga", "Ga", "Ga", "Ga", "Ga", "Ga", "Ga", "Ga", "O", "O", "O", "O", "O", "O", "O", "O", "O", "O", "O", "O", "O", "O", "O", "O", "Ga", "Ga", "Ga", "Ga", "Ga", "Ga", "Ga", "Ga", "O", "O", "O", "O", "O", "O", "O", "O", "Ga", "Ga", "Ga", "Ga", "Ga", "Ga", "Ga", "Ga", "O", "O", "O", "O", "O", "O", "O", "O", "O", "O", "O", "O", "O", "O", "O", "O", "Ga", "Ga", "Ga", "Ga", "Ga", "Ga", "Ga", "Ga", "O", "O", "O", "O", "O", "O", "O", "O", "Ga", "Ga", "Ga", "Ga", "Ga", "Ga", "Ga", "Ga", "O", "O", "O", "O", "O", "O", "O", "O", "O", "O", "O", "O", "O", "O", "O", "O", "Ga", "Ga", "Ga", "Ga", "Ga", "Ga", "Ga", "Ga", "O", "O", "O", "O", "O", "O", "O", "O", "Ga", "Ga", "Ga", "Ga", "Ga", "Ga", "Ga", "Ga", "O", "O", "O", "O", "O", "O", "O", "O", "Pd", "Pd", "Pd", "In", "In", "In", "Pd", "Pd", "Pd", "Pd", "Pd", "Pd", "In", "In", "In", "Pd", "Pd", "Pd", "Pd", "Pd", "Pd", "In", "In", "In", "Pd", "Pd", "Pd", "In", "In", "In", "Pd", "Pd", "Pd", "Pd", "Pd", "Pd", "In", "In", "In", "Pd", "Pd", "Pd", "Pd", "Pd", "Pd", "In", "In", "In", "Pd", "Pd", "Pd", "In", "In", "In", "Pd", "Pd", "Pd", "Pd", "Pd", "Pd", "In", "In", "In", "Pd", "Pd", "Pd", "Pd", "Pd", "Pd", "In", "In", "In"], "cartesian_positions_angstrom": [[-10.617, 1.321, -16.266], [-2.526, 1.316, -16.231], [-6.555, 1.316, -16.231], [-10.617, 4.077, -15.934], [-6.545, 4.068, -15.889], [-2.536, 4.068, -15.89], [-8.583, 5.584, -14.721], [-0.503, 5.584, -14.722], [-4.542, 5.585, -14.674], [-8.603, 2.65, -14.591], [-0.483, 2.65, -14.59], [-4.543, 2.637, -14.552], [-10.619, 1.183, -13.47], [-2.471, 1.198, -13.435], [-6.613, 1.198, -13.435], [-10.619, 4.172, -13.295], [-2.519, 4.144, -13.213], [-6.569, 4.147, -13.213], [-10.632, 1.613, -11.094], [-7.583, 1.64, -11.065], [-1.528, 1.641, -11.065], [-4.557, 1.679, -11.009], [-7.616, 4.225, -10.983], [-1.497, 4.224, -10.982], [-10.634, 4.184, -10.957], [-4.559, 4.26, -10.949], [-3.076, 2.978, -10.784], [-6.042, 2.976, -10.78], [-9.086, 2.937, -10.787], [-0.027, 2.936, -10.787], [-7.593, 0.048, -10.055], [-1.518, 0.048, -10.055], [-4.556, 0.08, -10.044], [-10.632, 0.025, -10.048], [-9.115, 0.068, -9.038], [-3.028, 0.074, -9.027], [-6.083, 0.074, -9.026], [-12.149, 0.069, -9.039], [-6.083, 2.903, -8.887], [-3.032, 2.903, -8.89], [-9.115, 2.879, -8.9], [-12.152, 2.879, -8.901], [-4.557, 2.937, -7.839], [-7.597, 2.933, -7.832], [-1.519, 2.933, -7.833], [-10.634, 2.929, -7.838], [-3.038, 5.759, -7.049], [-6.077, 5.758, -7.048], [-9.114, 5.759, -7.044], [-0.0, 5.76, -7.045], [-4.556, 4.558, -7.013], [-7.601, 4.555, -7.013], [-10.634, 4.556, -7.028], [-1.512, 4.556, -7.014], [-4.556, 1.345, -6.901], [-7.601, 1.342, -6.897], [-1.513, 1.342, -6.898], [-10.633, 1.34, -6.902], [-3.036, 0.152, -5.073], [0.004, 0.152, -5.072], [-9.118, 0.152, -5.071], [-6.078, 0.152, -5.073], [-3.038, 2.77, -4.931], [0.0, 2.77, -4.931], [-9.115, 2.77, -4.931], [-6.076, 2.77, -4.931], [-1.519, 1.561, -4.864], [-10.634, 1.561, -4.864], [-7.596, 1.561, -4.864], [-4.557, 1.561, -4.864], [-3.038, 4.38, -4.054], [0.0, 4.38, -4.054], [-9.115, 4.38, -4.054], [-6.076, 4.38, -4.054], [-1.519, 4.423, -3.02], [-10.634, 4.423, -3.02], [-7.596, 4.423, -3.02], [-4.557, 4.423, -3.02], [-1.519, 1.426, -2.931], [-10.634, 1.426, -2.931], [-7.596, 1.426, -2.931], [-4.557, 1.426, -2.931], [0.0, 1.469, -1.897], [-9.115, 1.469, -1.897], [-6.076, 1.469, -1.897], [-3.038, 1.469, -1.897], [-1.519, 4.288, -1.087], [-10.634, 4.288, -1.087], [-7.596, 4.288, -1.087], [-4.557, 4.288, -1.087], [0.0, 3.079, -1.02], [-9.115, 3.079, -1.02], [-6.076, 3.079, -1.02], [-3.038, 3.079, -1.02], [0.0, 5.69, -0.913], [-9.115, 5.69, -0.913], [-6.076, 5.69, -0.913], [-3.038, 5.69, -0.913], [-1.519, 4.504, 0.913], [-10.634, 4.504, 0.913], [-7.596, 4.504, 0.913], [-4.557, 4.504, 0.913], [-1.519, 1.308, 1.02], [-10.634, 1.308, 1.02], [-7.596, 1.308, 1.02], [-4.557, 1.308, 1.02], [0.0, 0.099, 1.087], [-9.115, 0.099, 1.087], [-6.076, 0.099, 1.087], [-3.038, 0.099, 1.087], [-1.519, 2.918, 1.897], [-10.634, 2.918, 1.897], [-7.596, 2.918, 1.897], [-4.557, 2.918, 1.897], [0.0, 2.961, 2.931], [-9.115, 2.961, 2.931], [-6.076, 2.961, 2.931], [-3.038, 2.961, 2.931], [0.0, 5.772, 3.02], [-9.115, 5.772, 3.02], [-6.076, 5.772, 3.02], [-3.038, 5.772, 3.02], [-10.634, 0.006, 4.054], [-7.596, 0.006, 4.054], [-4.557, 0.006, 4.054], [-1.519, 0.006, 4.054], [0.0, 2.826, 4.864], [-9.115, 2.826, 4.864], [-6.076, 2.826, 4.864], [-3.038, 2.826, 4.864], [-10.634, 1.616, 4.931], [-7.596, 1.616, 4.931], [-4.557, 1.616, 4.931], [-1.519, 1.616, 4.931], [-10.638, 4.234, 5.07], [-7.596, 4.234, 5.073], [-4.552, 4.234, 5.07], [-1.518, 4.235, 5.072], [-12.153, 3.042, 6.902], [-3.036, 3.043, 6.901], [-9.121, 3.042, 6.898], [-6.071, 3.041, 6.899], [-9.122, 5.635, 7.012], [-6.072, 5.635, 7.013], [-0.002, 5.638, 7.03], [-3.035, 5.638, 7.026], [-1.52, 4.435, 7.043], [-10.635, 4.433, 7.045], [-4.558, 4.434, 7.046], [-7.597, 4.437, 7.048], [-12.147, 1.456, 7.843], [-3.041, 1.455, 7.841], [-9.122, 1.45, 7.831], [-6.068, 1.45, 7.834], [-7.597, 1.476, 8.868], [-1.518, 1.509, 8.898], [-10.634, 1.492, 8.908], [-4.554, 1.488, 8.905], [-1.519, 4.313, 9.035], [-7.597, 4.308, 9.023], [-10.634, 4.316, 9.036], [-4.554, 4.315, 9.032], [0.001, 4.356, 10.046], [-3.039, 4.351, 10.048], [-6.079, 4.317, 10.054], [-9.11, 4.322, 10.056], [-1.525, 1.467, 10.779], [-7.586, 1.417, 10.752], [-10.588, 1.423, 10.807], [-4.605, 1.417, 10.806], [-0.019, 0.192, 10.955], [-3.01, 0.183, 10.963], [-6.084, 0.136, 10.966], [-9.112, 0.14, 10.982], [-6.09, 2.716, 11.025], [-9.098, 2.724, 11.042], [-3.047, 2.763, 11.078], [0.004, 2.768, 11.083], [-7.718, 0.222, 13.195], [-3.701, 0.242, 13.222], [-11.711, 0.238, 13.253], [-7.724, 3.192, 13.424], [-3.623, 3.203, 13.436], [-11.772, 3.211, 13.445], [-1.626, 1.731, 14.556], [-5.686, 1.753, 14.549], [-9.733, 1.752, 14.572], [-1.634, 4.622, 14.692], [-5.696, 4.617, 14.686], [-9.719, 4.619, 14.708], [-3.671, 0.324, 15.883], [-11.75, 0.322, 15.902], [-7.699, 0.331, 15.884], [-3.665, 3.078, 16.226], [-7.703, 3.081, 16.225], [-11.752, 3.077, 16.238], [-1.636, 1.382, 17.485], [-5.684, 1.39, 17.499], [-9.722, 1.386, 17.501], [-1.635, 4.294, 17.494], [-5.684, 4.298, 17.498], [-9.724, 4.295, 17.505], [-11.759, 5.508, 18.776], [-3.659, 5.512, 18.779], [-7.704, 5.513, 18.789], [-11.76, 2.444, 19.102], [-3.656, 2.447, 19.104], [-7.705, 2.449, 19.112], [-1.632, 3.94, 20.259], [-5.681, 3.939, 20.263], [-9.734, 3.938, 20.264], [-1.631, 1.036, 20.415], [-5.68, 1.036, 20.423], [-9.734, 1.035, 20.421], [-11.759, 5.348, 21.57], [-3.655, 5.348, 21.572], [-7.707, 5.348, 21.576], [-11.758, 2.6, 21.893], [-3.656, 2.6, 21.895], [-7.706, 2.6, 21.899], [-1.629, 4.287, 23.184], [-5.68, 4.288, 23.186], [-9.731, 4.288, 23.185], [-1.63, 1.382, 23.182], [-5.681, 1.383, 23.188], [-9.732, 1.383, 23.187], [-11.758, 0.166, 24.472], [-3.654, 0.166, 24.472], [-7.707, 0.167, 24.477], [-11.756, 3.226, 24.798], [-3.655, 3.226, 24.798], [-7.706, 3.226, 24.802], [-1.63, 1.728, 25.948], [-5.681, 1.73, 25.955], [-9.733, 1.73, 25.955], [-1.63, 4.632, 26.109], [-5.681, 4.635, 26.109], [-9.732, 4.635, 26.109], [-11.762, 0.318, 27.261], [-3.652, 0.318, 27.261], [-7.707, 0.327, 27.268], [-11.766, 3.063, 27.59], [-3.647, 3.063, 27.59], [-7.707, 3.071, 27.601], [-1.631, 1.374, 28.874], [-5.664, 1.386, 28.878], [-9.75, 1.386, 28.877], [-1.631, 4.278, 28.882], [-5.668, 4.284, 28.87], [-9.746, 4.284, 28.87]]}, "structure_relaxed_in_r2scan": {"lattice_angstrom": [[0.0, 5.808, 0.0], [-12.153, 0.0, 0.0], [2.913, -1.567, 46.377]], "species": ["Pd", "Pd", "Pd", "In", "In", "In", "Pd", "Pd", "Pd", "Pd", "Pd", "Pd", "In", "In", "In", "Pd", "Pd", "Pd", "O", "O", "O", "O", "O", "O", "O", "O", "Ga", "Ga", "Ga", "Ga", "Ga", "Ga", "Ga", "Ga", "O", "O", "O", "O", "O", "O", "O", "O", "Ga", "Ga", "Ga", "Ga", "Ga", "Ga", "Ga", "Ga", "O", "O", "O", "O", "O", "O", "O", "O", "O", "O", "O", "O", "O", "O", "O", "O", "Ga", "Ga", "Ga", "Ga", "Ga", "Ga", "Ga", "Ga", "O", "O", "O", "O", "O", "O", "O", "O", "Ga", "Ga", "Ga", "Ga", "Ga", "Ga", "Ga", "Ga", "O", "O", "O", "O", "O", "O", "O", "O", "O", "O", "O", "O", "O", "O", "O", "O", "Ga", "Ga", "Ga", "Ga", "Ga", "Ga", "Ga", "Ga", "O", "O", "O", "O", "O", "O", "O", "O", "Ga", "Ga", "Ga", "Ga", "Ga", "Ga", "Ga", "Ga", "O", "O", "O", "O", "O", "O", "O", "O", "O", "O", "O", "O", "O", "O", "O", "O", "Ga", "Ga", "Ga", "Ga", "Ga", "Ga", "Ga", "Ga", "O", "O", "O", "O", "O", "O", "O", "O", "Ga", "Ga", "Ga", "Ga", "Ga", "Ga", "Ga", "Ga", "O", "O", "O", "O", "O", "O", "O", "O", "Pd", "Pd", "Pd", "In", "In", "In", "Pd", "Pd", "Pd", "Pd", "Pd", "Pd", "In", "In", "In", "Pd", "Pd", "Pd", "Pd", "Pd", "Pd", "In", "In", "In", "Pd", "Pd", "Pd", "In", "In", "In", "Pd", "Pd", "Pd", "Pd", "Pd", "Pd", "In", "In", "In", "Pd", "Pd", "Pd", "Pd", "Pd", "Pd", "In", "In", "In", "Pd", "Pd", "Pd", "In", "In", "In", "Pd", "Pd", "Pd", "Pd", "Pd", "Pd", "In", "In", "In", "Pd", "Pd", "Pd", "Pd", "Pd", "Pd", "In", "In", "In"], "cartesian_positions_angstrom": [[-10.619, 1.292, -16.219], [-2.524, 1.289, -16.218], [-6.562, 1.289, -16.22], [-10.619, 4.067, -15.929], [-6.555, 4.051, -15.891], [-2.531, 4.052, -15.89], [-8.57, 5.596, -14.719], [-0.515, 5.596, -14.717], [-4.544, 5.593, -14.694], [-8.599, 2.651, -14.595], [-0.486, 2.652, -14.593], [-4.543, 2.65, -14.584], [-10.62, 1.21, -13.439], [-2.496, 1.22, -13.425], [-6.59, 1.22, -13.427], [-10.617, 4.194, -13.324], [-2.515, 4.143, -13.223], [-6.574, 4.144, -13.223], [-10.634, 1.615, -11.017], [-7.614, 1.644, -10.993], [-1.5, 1.642, -10.994], [-4.557, 1.676, -10.955], [-7.637, 4.226, -10.92], [-1.476, 4.225, -10.92], [-10.634, 4.18, -10.898], [-4.558, 4.254, -10.893], [-3.064, 2.978, -10.835], [-6.051, 2.978, -10.832], [-9.095, 2.936, -10.766], [-0.018, 2.935, -10.765], [-7.602, 0.048, -10.029], [-1.512, 0.048, -10.028], [-4.557, 0.075, -10.03], [-10.634, 0.02, -10.018], [-9.121, 0.056, -8.98], [-3.028, 0.072, -8.987], [-6.086, 0.072, -8.987], [-12.147, 0.056, -8.979], [-6.087, 2.914, -8.886], [-3.027, 2.913, -8.887], [-9.12, 2.888, -8.852], [-12.148, 2.888, -8.852], [-4.557, 2.939, -7.872], [-7.587, 2.936, -7.837], [-1.528, 2.935, -7.838], [-10.634, 2.933, -7.816], [-3.042, 5.753, -7.051], [-6.073, 5.753, -7.051], [-9.111, 5.75, -7.038], [-0.003, 5.75, -7.038], [-4.557, 4.544, -6.974], [-7.595, 4.545, -6.958], [-10.634, 4.546, -6.951], [-1.519, 4.545, -6.959], [-4.557, 1.351, -6.875], [-7.597, 1.343, -6.864], [-1.518, 1.343, -6.864], [-10.634, 1.337, -6.857], [-3.041, 0.161, -5.038], [-0.001, 0.162, -5.033], [-9.113, 0.162, -5.033], [-6.074, 0.161, -5.038], [-3.038, 2.77, -4.931], [0.0, 2.77, -4.931], [-9.115, 2.77, -4.931], [-6.076, 2.77, -4.931], [-1.519, 1.561, -4.864], [-10.634, 1.561, -4.864], [-7.596, 1.561, -4.864], [-4.557, 1.561, -4.864], [-3.038, 4.38, -4.054], [0.0, 4.38, -4.054], [-9.115, 4.38, -4.054], [-6.076, 4.38, -4.054], [-1.519, 4.423, -3.02], [-10.634, 4.423, -3.02], [-7.596, 4.423, -3.02], [-4.557, 4.423, -3.02], [-1.519, 1.426, -2.931], [-10.634, 1.426, -2.931], [-7.596, 1.426, -2.931], [-4.557, 1.426, -2.931], [0.0, 1.469, -1.897], [-9.115, 1.469, -1.897], [-6.076, 1.469, -1.897], [-3.038, 1.469, -1.897], [-1.519, 4.288, -1.087], [-10.634, 4.288, -1.087], [-7.596, 4.288, -1.087], [-4.557, 4.288, -1.087], [0.0, 3.079, -1.02], [-9.115, 3.079, -1.02], [-6.076, 3.079, -1.02], [-3.038, 3.079, -1.02], [0.0, 5.69, -0.913], [-9.115, 5.69, -0.913], [-6.076, 5.69, -0.913], [-3.038, 5.69, -0.913], [-1.519, 4.504, 0.913], [-10.634, 4.504, 0.913], [-7.596, 4.504, 0.913], [-4.557, 4.504, 0.913], [-1.519, 1.308, 1.02], [-10.634, 1.308, 1.02], [-7.596, 1.308, 1.02], [-4.557, 1.308, 1.02], [0.0, 0.099, 1.087], [-9.115, 0.099, 1.087], [-6.076, 0.099, 1.087], [-3.038, 0.099, 1.087], [-1.519, 2.918, 1.897], [-10.634, 2.918, 1.897], [-7.596, 2.918, 1.897], [-4.557, 2.918, 1.897], [0.0, 2.961, 2.931], [-9.115, 2.961, 2.931], [-6.076, 2.961, 2.931], [-3.038, 2.961, 2.931], [0.0, 5.772, 3.02], [-9.115, 5.772, 3.02], [-6.076, 5.772, 3.02], [-3.038, 5.772, 3.02], [-10.634, 0.006, 4.054], [-7.596, 0.006, 4.054], [-4.557, 0.006, 4.054], [-1.519, 0.006, 4.054], [0.0, 2.826, 4.864], [-9.115, 2.826, 4.864], [-6.076, 2.826, 4.864], [-3.038, 2.826, 4.864], [-10.634, 1.616, 4.931], [-7.596, 1.616, 4.931], [-4.557, 1.616, 4.931], [-1.519, 1.616, 4.931], [-10.633, 4.225, 5.033], [-7.595, 4.226, 5.039], [-4.559, 4.225, 5.035], [-1.52, 4.225, 5.034], [-12.151, 3.045, 6.86], [-3.04, 3.043, 6.862], [-9.119, 3.038, 6.868], [-6.073, 3.036, 6.872], [-9.117, 5.648, 6.962], [-6.074, 5.648, 6.969], [0.001, 5.648, 6.955], [-3.04, 5.648, 6.959], [-1.52, 4.444, 7.035], [-10.63, 4.441, 7.042], [-4.561, 4.44, 7.046], [-7.595, 4.441, 7.053], [-12.144, 1.451, 7.826], [-3.051, 1.451, 7.834], [-9.117, 1.447, 7.85], [-6.071, 1.446, 7.862], [-7.599, 1.467, 8.873], [-1.518, 1.504, 8.846], [-10.642, 1.484, 8.878], [-4.548, 1.478, 8.892], [-1.517, 4.325, 8.974], [-7.599, 4.305, 8.985], [-10.641, 4.321, 8.983], [-4.549, 4.316, 8.986], [-0.004, 4.353, 10.016], [-3.032, 4.346, 10.019], [-6.076, 4.31, 10.032], [-9.118, 4.317, 10.033], [-1.524, 1.46, 10.751], [-7.591, 1.406, 10.807], [-10.604, 1.416, 10.817], [-4.592, 1.404, 10.844], [-0.03, 0.188, 10.898], [-2.994, 0.176, 10.905], [-6.076, 0.129, 10.906], [-9.131, 0.137, 10.917], [-6.077, 2.709, 10.964], [-9.122, 2.716, 10.973], [-3.02, 2.76, 11.014], [-0.01, 2.764, 11.016], [-7.715, 0.219, 13.219], [-3.701, 0.232, 13.236], [-11.707, 0.212, 13.273], [-7.714, 3.151, 13.432], [-3.645, 3.166, 13.414], [-11.76, 3.168, 13.422], [-1.627, 1.719, 14.558], [-5.687, 1.727, 14.592], [-9.728, 1.728, 14.6], [-1.637, 4.592, 14.684], [-5.698, 4.589, 14.703], [-9.708, 4.587, 14.716], [-3.662, 0.314, 15.884], [-11.755, 0.308, 15.899], [-7.701, 0.324, 15.896], [-3.657, 3.08, 16.197], [-7.703, 3.084, 16.231], [-11.758, 3.079, 16.201], [-1.633, 1.41, 17.495], [-5.674, 1.415, 17.513], [-9.735, 1.413, 17.513], [-1.632, 4.293, 17.484], [-5.672, 4.301, 17.491], [-9.738, 4.298, 17.495], [-11.766, 5.53, 18.761], [-3.648, 5.532, 18.762], [-7.705, 5.526, 18.758], [-11.762, 2.462, 19.105], [-3.651, 2.464, 19.107], [-7.705, 2.463, 19.114], [-1.63, 3.972, 20.25], [-5.678, 3.971, 20.243], [-9.735, 3.97, 20.245], [-1.63, 1.077, 20.443], [-5.681, 1.074, 20.438], [-9.732, 1.074, 20.438], [-11.758, 5.362, 21.551], [-3.654, 5.362, 21.551], [-7.707, 5.36, 21.549], [-11.758, 2.618, 21.902], [-3.654, 2.619, 21.903], [-7.707, 2.62, 21.905], [-1.629, 4.3, 23.19], [-5.681, 4.298, 23.181], [-9.732, 4.298, 23.182], [-1.63, 1.398, 23.189], [-5.682, 1.392, 23.182], [-9.732, 1.393, 23.182], [-11.756, 0.171, 24.465], [-3.656, 0.171, 24.464], [-7.707, 0.172, 24.469], [-11.756, 3.237, 24.818], [-3.657, 3.237, 24.818], [-7.707, 3.236, 24.818], [-1.63, 1.718, 25.932], [-5.68, 1.716, 25.927], [-9.733, 1.716, 25.928], [-1.63, 4.626, 26.128], [-5.682, 4.63, 26.119], [-9.731, 4.63, 26.12], [-11.759, 0.33, 27.258], [-3.653, 0.33, 27.258], [-7.707, 0.334, 27.265], [-11.757, 3.074, 27.609], [-3.656, 3.074, 27.609], [-7.707, 3.075, 27.607], [-1.63, 1.383, 28.86], [-5.675, 1.388, 28.861], [-9.738, 1.388, 28.862], [-1.63, 4.303, 28.884], [-5.677, 4.313, 28.875], [-9.736, 4.314, 28.876]]}}], "notes_on_the_results": {"notes": ["the search could add or remove atoms at the chemical potentials given, as if from a reservoir, and the interface energy includes what that gained; had the two crystals been their only source, with pure elements left over, the same cells would give 1.65 J/m², or less if those elements reacted in turn", "the valence edge is the highest level on the k-mesh, without spin–orbit coupling, so the gap and the hole barrier may be a little over this method's converged values"]}, "run_times": ["structure search with the learned potential PET-MAD (250 atoms): 929 s on 16 vCPUs (Intel Xeon).", "r²SCAN relaxation (250 atoms): 808 s on 16 vCPUs (Intel Xeon).", "r²SCAN single point (250 atoms): 557 s on 60 vCPUs (AMD EPYC)."]}